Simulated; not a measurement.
{"formula": "C10H10Cl2N2O8", "space_group": "P2_1/c", "property": "relaxed structure and formation energy", "method": {"name": "r²SCAN+rVV10", "program": "dft", "known_error": "On molecular and organic crystals with hydrogen in our tests, none with a Hubbard U, it put 14 formation energies 0.1 eV per atom below their measured enthalpies, and made volumes 5% too small, on average. Its competing phases and elements may have used any of our builds. Put on one zero, their energies agreed within 0.13 meV per atom in nine of ten, but about one magnetic run in fifty ended in another state."}, "notes": ["The hull is built from a list of measured and predicted phases of these elements, in the same method. Most of those were relaxed by a learned potential and then loosely by DFT, which in a few left the potential's cell as it was.", "The formation energy leaves out zero-point energy, which matters with so much hydrogen, and in our tests those of compounds rich in N–H bonds lay 0.06 to 0.19 eV per atom below their measured enthalpies.", "The cohesive energy is relative to free atoms, and not to free molecules.", "An organic compound can lie far above the hull and still keep, since its bonds change only over high barriers.", "The groups are judged by their atoms' distances, and leave out bonds to metals.", "A label such as C1 counts that element's sites, in the structure's order.", "The formation energy is relative to graphite, H₂ molecules, O₂ molecules, N₂ molecules and Cl₂ molecules.", "Our list of phases has no other structure of this formula, so none was compared.", "In a crystal of molecules, the gap in r²SCAN+rVV10 was typically 35 to 45% narrower than by G₀W₀ in our tests."], "values": {"formation_energy_eV_per_atom": -0.127, "energy_above_hull_meV_per_atom": 692, "cohesive_energy_eV_per_atom": 4.36, "band_gap_eV": 2.8, "gap_is_direct": true, "least_direct_gap_eV": 2.8, "density_g_per_cm3": 1.86, "volume_Å3_per_atom": 9.94, "magnetic_order": "none", "covalent_groups_of_non_metals_per_formula_unit": {"C10H10N2": 1, "ClO4": 2}, "dimensions_of_bonding": 0, "is_polar": false, "nearest_neighbours_Å": {"H–N": 1.02, "C–H": 1.08, "C–C": 1.38, "O–Cl": 1.45}, "neighbours": {"C1": "3 C (2 at 1.40 and 1 at 1.48 Å)", "C2 and C5": "1 H at 1.08 Å, 1 N at 1.34 Å and 1 C at 1.38 Å (N–C–C 120°)", "C3 and C4": "1 H at 1.08 Å and 2 C at 1.38 to 1.40 Å (C–C–C 120°)", "H1, H3, H4 and H5": "1 C at 1.08 Å", "H2": "1 N at 1.02 Å, facing 1 O at 2.00 Å (N–H···O 139°)", "O1, O2, O3 and O4": "1 Cl at 1.45 to 1.46 Å", "N": "1 H at 1.02 Å and 2 C at 1.34 Å (C–N–C 123°)", "Cl": "4 O (3 at 1.45 and 1 at 1.46 Å)"}, "lowest_mixture_of_other_formulas": [{"formula": "NH4Cl", "space_group": "P-43m", "share_of_atoms": 0.375, "formation_energy_eV_per_atom": -0.706, "structure_is_from": "the Materials Project"}, {"formula": "CO2", "space_group": "Pa-3", "share_of_atoms": 0.328, "formation_energy_eV_per_atom": -1.384, "structure_is_from": "the Materials Project"}, {"formula": "C", "share_of_atoms": 0.203}, {"formula": "H2O", "space_group": "R-3", "share_of_atoms": 0.094, "formation_energy_eV_per_atom": -1.067, "structure_is_from": "the Materials Project"}], "energy_above_that_mixture_meV_per_atom": 692}, "structure": {"cell": {"a": 4.845, "b": 11.34, "c": 12.154, "beta": 107.64}, "sites": [["C", "4e", 0.0203, 0.0636, 0.4916], ["C", "4e", 0.0382, 0.7332, 0.4638], ["C", "4e", 0.0769, 0.6491, 0.9454], ["C", "4e", 0.159, 0.1019, 0.4125], ["C", "4e", 0.1884, 0.2208, 0.3959], ["H", "4e", 0.1044, 0.6623, 0.4178], ["H", "4e", 0.1115, 0.1131, 0.9424], ["H", "4e", 0.1793, 0.6261, 0.8807], ["H", "4e", 0.2418, 0.0416, 0.3615], ["H", "4e", 0.2882, 0.2556, 0.3342], ["O", "4e", 0.1832, 0.009, 0.8211], ["O", "4e", 0.3154, 0.5134, 0.5779], ["O", "4e", 0.4828, 0.5711, 0.774], ["O", "4e", 0.4974, 0.6305, 0.2773], ["N", "4e", 0.0892, 0.2011, 0.9571], ["Cl", "4e", 0.4724, 0.5097, 0.3114]], "relaxed_in": "r²SCAN+rVV10", "before_relaxation": {"source": "a measured one from the Crystallography Open Database", "space_group": "P2_1/c", "cell": {"a": 5.021, "b": 11.396, "c": 12.401, "beta": 106.35}, "sites": [["C", "4e", 0.0188, 0.0638, 0.4912], ["C", "4e", 0.0378, 0.7348, 0.4652], ["C", "4e", 0.075, 0.6484, 0.9466], ["C", "4e", 0.149, 0.1017, 0.413], ["C", "4e", 0.1798, 0.2198, 0.3968], ["H", "4e", 0.102, 0.676, 0.432], ["H", "4e", 0.121, 0.134, 0.951], ["H", "4e", 0.158, 0.634, 0.889], ["H", "4e", 0.224, 0.051, 0.373], ["H", "4e", 0.259, 0.245, 0.338], ["O", "4e", 0.2044, 0.0109, 0.8251], ["O", "4e", 0.3178, 0.512, 0.5852], ["O", "4e", 0.4822, 0.5678, 0.7731], ["O", "4e", 0.497, 0.628, 0.2781], ["N", "4e", 0.0852, 0.2028, 0.9571], ["Cl", "4e", 0.4754, 0.5096, 0.311]]}}, "measured": ["Measured at 298 K: a = 5.021 Å, b = 11.396 Å, c = 12.401 Å and β = 106.35° (Ng, Acta Crystallographica C, 1999; COD 2009270). The relaxed volume is 6.5% smaller. In the measured cell, the relaxed fractional coordinates put every atom but H within 0.11 Å of its measured place, and every H within 0.26 Å. A measured place of H is often rough, above all where it was found with X-rays, which hardly see H and put it too near the atom that it is bonded to."], "notes_on_the_results": {"notes": ["DFT reaches this structure both by itself and after a learned potential has taken the relaxation's first steps. No distortion of lower symmetry was looked for, except any that an order of spins or orbitals brings, so the crystal may be unstable against one.", "Its volume ends 7% smaller than in the measured structure from which it began. The calculation leaves out thermal and zero-point expansion.", "The strongest bonds, judged by their lengths, form separate C₁₀H₁₀N₂ and ClO₄ groups, and the shortest contact between those is H–O at 2.00 Å. Between atoms other than H it is O–N at 2.84 Å.", "No moments survive from a start with parallel spins.", "The band gap is direct, at the zone-boundary point k = (0.5, 0, 0). Here k is in the reciprocal axes of the conventional cell."]}, "run_times": {"relaxation_and_ground_state": ["The learned potential PET-MAD, first guess at the structure, which DFT may not use (64 atoms): 41 s on 4 vCPUs (AMD EPYC).", "r²SCAN+rVV10 single point, 2 runs (64 atoms, 16 k-points, spin-polarised): 13 to 17 s each on 16 vCPUs (Intel Xeon).", "r²SCAN+rVV10 relaxation, 3 runs (64 atoms): from 28 s (16 k-points, 11 steps) to 37 s (72 k-points, 2 steps) on 16 vCPUs (Intel Xeon), summing to 94 s.", "r²SCAN+rVV10 single point with band energies, 3 runs (64 atoms, 20 k-points): from 8 s (bands at 19 k-points) to 19 s (bands at 69 k-points) on 16 vCPUs, summing to 45 s.", "Together these used 48 vCPU-minutes."]}}